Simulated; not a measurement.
{"formula": "Ca3Ag2In7", "space_group": "R-3m", "property": "electric field gradients and quadrupole couplings", "method": {"name": "r²SCAN", "program": "dft", "known_error": "In our tests on 74 crystals, 83 quadrupole couplings of various elements lay typically 10% from the measured ones, and within 25% four times in five, though small ones can be far off."}, "notes": ["The gradients are for atoms at rest. Vzz is the tensor's principal value of largest size. A coupling is the size of eQVzz/h, for the isotope's tabulated quadrupole moment Q (Stone, IAEA, INDC(NDS)-0833, 2021). A site's number counts its element's sites in the structure's order.", "Spin–orbit coupling is left out, which can move the gradients at and beside In. In our tests it moved some heavy elements' by next to nothing, and Bi's in Bi₂Se₃ by over half."], "caution": "Some of these results are doubtful; see the notes after them.", "values": {"sites": {"Ca1": {"Vzz_1e21_V_per_m2": 1.04, "asymmetry": 0.0, "isotope": "43Ca", "quadrupole_coupling_size_MHz": 1.02, "highest_NQR_line_MHz": 0.219}, "Ca2": {"Vzz_1e21_V_per_m2": 0.02}, "Ag": {"Vzz_1e21_V_per_m2": -2.6, "asymmetry": 0.0}, "In1": {"Vzz_1e21_V_per_m2": 2.69, "asymmetry": 0.0, "Vzz_axis": "along c", "isotope": "115In", "quadrupole_coupling_size_MHz": 50.3, "highest_NQR_line_MHz": 8.38}, "In2": {"Vzz_1e21_V_per_m2": 4.99, "asymmetry": 0.91, "Vzz_axis": "at 61° to its shortest bond (to Ag)", "isotope": "115In", "quadrupole_coupling_size_MHz": 93.1, "highest_NQR_line_MHz": 14.4}}}, "structure": {"cell": {"a": 6.085, "c": 28.318}, "sites": [["Ca", "3a", 0, 0, 0], ["Ca", "6c", 0, 0, 0.1425], ["Ag", "6c", 0, 0, 0.3361], ["In", "3b", 0, 0, 0.5], ["In", "18h", 0.1625, 0.8375, 0.2529]], "relaxed_in": "r²SCAN", "starting_structure": "a calculated one from the Alexandria database"}, "ground_state": {"method": "r²SCAN", "program": "dft", "energy_above_hull_meV_per_atom": 95, "magnetic_order": "none"}, "notes_on_the_results": {"notes": ["At In2, a coarser mesh of k-points changes the gradient by 6%.", "By Löwdin's projections, In1's p orbital along the axis of Vzz holds 0.63 electrons, and the two across it 0.78 each on average; In2's p orbital along the axis of Vzz holds 0.66 electrons, and the two across it 0.86 each on average. These counts move charge from anions to cations, so they compare only between sites with like neighbours, and to about 0.03 electron. In our tests such counts followed large changes of a gradient, but not always those of about 10%.", "At Ca1, Ca2 and Ag, a coarser mesh of k-points may change the gradient by up to a quarter, or by 0.04 × 10²¹ V/m² where it is small.", "At Ca2 the asymmetry comes out as 0.00, and 43Ca's coupling and highest NQR line as 0.018 and 0.004 MHz. Only Vzz is given as a value, and it shows only that the gradient is near zero, since in a metal so small a one may be mostly the k-mesh's noise.", "Where the asymmetry is near 1, Vzz's sign and axis say little."]}, "run_times": {"this_property": ["r²SCAN single point with electric field gradients (12 atoms, 784 k-points): 12 s on 16 vCPUs (AMD EPYC).", "r²SCAN single point with electric field gradients (12 atoms, 320 k-points): 25 s on 4 vCPUs (Intel Xeon).", "r²SCAN single point (12 atoms, 320 k-points): 32 s on 4 vCPUs (AMD EPYC).", "Together these used 7.0 vCPU-minutes."]}}